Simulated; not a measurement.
{"formula": "BaNb2O6", "space_group": "Pbam", "property": "point defect", "of": {"defect": "La on Ba's site"}, "method": {"name": "r²SCAN supercell at one k-point, searched from several starting structures in PBEsol, relaxed in VASP, given its energies by single points in our DFT code, corrected for its size, and set against HSE06's band edges", "program": "VASP 6.6.1 for the supercells' structures, with our DFT code for their energies, our DFT code for the band edges and the permittivity, and pydefect 0.10.1 for the correction", "known_error": "Twenty donors' levels were 0.15 eV from measured ones on average, but the seven deeper than 0.1 eV were 0.4 off and the worst 1.4; formation energies were 0.5 eV off for Schottky and Frenkel pairs, nearly all in halides, and a like calculation of neutral oxygen vacancies was 0.8 eV off. All those tests but the oxygen vacancies' had VASP's energies for the supercells, and not our DFT code's. The cells weren't relaxed again in our DFT code, which would usually change the energies only slightly."}, "notes": ["Where La has a partly filled d or f shell, its levels are less sure, since r²SCAN misplaces such a shell.", "Only the nearest neighbours are listed, so longer bonds may be left out. In such a compound of Nb, HSE06's gap may be too wide as well as too narrow, and the levels' depths err with it. The edges' error also passes into the formation energies of charged states, and of those with a shallow or localised carrier.", "The remaining notes are on the crystal's structure and ground state.", "A measured crystal that otherwise matches it is reported with a distortion to a lower symmetry, which the calculated one lacks.", "In a wide-gap oxide of Ti, V, Nb, Ta, Mo or W, the gap in r²SCAN is typically 0 to 15% below the measured edge of absorption, by our tests."], "caution": "Some of these results are doubtful; see the notes after them.", "values": {"host_band_gap_eV": 4.08, "stable_charges": [1, 0], "further_charges_may_be_stable": true, "transition_levels": [{"charges": "+1/0", "above_valence_band_eV": null, "below_conduction_band_eV": null}], "formation_energy_with_fermi_level_at_valence_band_top_eV": {"+1": -2.94, "0": null}, "formation_energy_with_fermi_level_in_mid_gap_eV": -0.9, "growth_for_these_energies": {"favours_the_defect": "most", "chemical_potentials_from_elements_at_0_K_eV": {"La": -5.19, "Ba": -4.34}, "in_equilibrium_with": ["solid Ba₂Nb₁₅O₃₂ from the Materials Project", "solid LaNb₃O₉ from Alexandria", "solid LaNbO₄ from the Materials Project"]}, "unpaired_electrons": {"+1": 0, "0": 1}}, "structure": {"cell": {"a": 6.13, "b": 10.47, "c": 3.897}, "sites": [["Ba", "2a", 0, 0, 0], ["Nb", "4h", 0.0447, 0.3483, 0.5], ["O", "4g", 0.0925, 0.3483, 0], ["O", "4h", 0.1136, 0.8048, 0.5], ["O", "4h", 0.1955, 0.5397, 0.5]], "relaxed_in": "r²SCAN", "starting_structure": "a measured one from the Crystallography Open Database"}, "ground_state": {"method": "r²SCAN", "program": "our DFT code", "energy_above_hull_meV_per_atom": 0, "magnetic_order": "none"}, "notes_on_the_results": {"notes": ["Charges from +1 to −1 were calculated, in a supercell of 72 atoms whose images lie 9.9 Å apart. There, at one mean-value k-point, away from Γ, VASP relaxed nine defect structures with PBEsol, and then, with r²SCAN, the best at each charge that the defect held. A relaxation stops, often at its first step in the second functional, once it is predicted to gain under 4 meV more in the first or 8 meV in the second, and that gain is counted. One that runs out of steps may have up to 50 meV left. The size correction (after Kumagai and Oba) uses a static permittivity of 17 to over 200 by axis.", "Aligned by the mean electrostatic potential, HSE06's valence-band top lies 0.71 eV below r²SCAN's, and its conduction-band bottom 0.34 eV above r²SCAN's, whose gap is 3.04 eV with the supercell's settings. Unless it is said below, a deep level stays put while those edges move, so its depth changes by that edge's shift.", "The formation energies and levels are from single points in our DFT code with r²SCAN, at the same k-point, on the structures that VASP relaxed: the perfect cell's and the defect's at charges of +1, 0 and −1, and also as the trapped electron distorts it. The elements' energies are our DFT code's too, as the chemical potentials are. The structures, the spins, the orbitals that decide which states count and the relaxation that follows a capture are VASP's. So are r²SCAN's own gap and band edges above.", "It isn't known whether the defect can turn negative.", "At a charge of +1, it has 10 O at 2.55 to 2.92 Å, where Ba had 10 O at 2.73 to 2.96 Å. At a charge of 0 the defect has the localised electron. 39% of its orbital is on one Nb, with 21% in all on two more Nb nearby. The first Nb's 6 bonds to O, of 1.89 to 2.23 Å, change by between −0.07 and +0.10 Å.", "The following capture's numbers are only for information, and aren't settled, since the energy of one of its two charges isn't. At a charge of 0 the defect can capture a hole from the valence-band top, which frees 3.78 eV. The atoms then move, by 6.1 amu^½ Å in mass-weighted distance, and give 0.40 eV to phonons, so the emission peaks at 3.37 eV. Of that relaxation, 0.24 eV is the correction for the cell's size, mostly for the ions' polarisation beyond it. The motion and its forces are only those within the cell. By the forces that set off that motion, the phonons' mean energy is 83 meV, and so the Huang–Rhys factor is 4.9. That makes the band 0.43 eV wide at half its height in the cold, and 0.45 eV at 300 K. The two states' parabolas cross 7.0 eV up, which is the classical barrier to capture without light. Any error in HSE06's gap passes into these energies.", "At a charge of 0 the electron is loosely trapped. In our tests such ones came out up to 1.1 eV deeper than in HSE06, so that charge's energy and levels aren't settled.", "These numbers aren't settled, and are only for information. With the Fermi level at the valence-band top, the formation energy came out at 0.84 eV at a charge of 0. A localised carrier's energy is from an orbital of the distorted cell without it, and moves with its band edge from r²SCAN to HSE06. Counted from the valence-band top, the runs put the level (+1/0) at 3.78 eV.", "O₂ is taken as no richer than at 1000 K and 1 bar, and all else is at 0 K. With the Fermi level less than 2.94 eV above the valence-band top its energy is below zero, so it would form until it had pushed the Fermi level back.", "The remaining notes are on the crystal's structure and ground state.", "The crystal's relaxation began in space group P2_1/c with 18 atoms in the primitive cell, and ended within 0.03 Å of the higher symmetry of space group Pbam."]}, "run_times": {"this_property": ["Our DFT code, r²SCAN single point, 6 runs: from 12 s (18 atoms, 36 k-points) to 47 s (72 atoms, 1 k-point, spin-polarised) on 4 vCPUs, summing to 2.5 min.", "Our DFT code, r²SCAN single point (18 atoms, 150 k-points): 9 s on 16 vCPUs (AMD EPYC).", "Our DFT code, HSE06 single point with band energies (18 atoms, 30 k-points, bands at 3 k-points): 81 s on 16 vCPUs (Intel Xeon).", "Our DFT code, r²SCAN single point with band energies, 2 runs (18 atoms, 84 k-points): 15 s (bands at 4 k-points) and 23 s (bands at 14 k-points) on 4 vCPUs.", "Our DFT code, r²SCAN DFPT Γ-point phonons, permittivity and Born charges with their ground state (18 atoms, 36 k-points, 36-point k-mesh for the density and further k-points of its own for the field's response): 37 s on 16 vCPUs (AMD EPYC).", "Our DFT code, r²SCAN DFPT Γ-point phonons with their ground state (18 atoms, 150 k-points): 2.1 min on 16 vCPUs (Intel Xeon).", "pydefect, finite-size charge corrections, 17 runs: 2 to 5 s each on 4 vCPUs, summing to 54 s.", "Its runs, timed or not, include those on the perfect crystal, and any on an element, but not those behind its hull of competing phases."]}}